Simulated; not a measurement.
{"formula": "TlAsS2", "space_group": "P2_1/c", "property": "an insulator's quasiparticle gap, as photoemission measures it", "method": {"name": "G₀W₀, starting from the crystal as relaxed in r²SCAN+rVV10", "program": "dft", "settings": {"start": "r²SCAN"}, "as_run": ["G₀W₀ from r²SCAN, by the DFT code, on the structure that r²SCAN+rVV10 relaxed in the DFT code, with the screening's full dependence on frequency and without spin–orbit coupling or phonons."], "by_quantity": ["band gap, least direct gap: G₀W₀ from r²SCAN"], "in_general": "One step of many-body perturbation theory corrects a starting functional's band edges for screened exchange and correlation. Excitons, phonons and spin–orbit coupling, which usually lower absorption edges, are left out. Started from r²SCAN it averaged 0.1 eV above 24 simple solids' measured gaps, and started from HSE06 0.3, scattering by 0.2. From r²SCAN, shallow filled d levels left gaps too narrow, by 1.4 eV in CuCl and 0.5 in ZnO, probably partly because our basis is incomplete. The DFT code calculates the quasiparticle levels. Our own scripts extrapolate them in plane waves and k-points, interpolate the corrections onto the crystal's denser bands, and for heavy atoms may estimate spin–orbit coupling from its effect in r²SCAN."}, "notes": ["G₀W₀ from r²SCAN, by the DFT code, on the structure that r²SCAN+rVV10 relaxed in the DFT code, with the screening's full dependence on frequency and without spin–orbit coupling or phonons."], "caution": "Some of these results are doubtful; see the notes after them.", "structure": {"cell": {"a": 6.097, "b": 11.36, "c": 12.3, "beta": 104.65}, "sites": [["Tl", "4e", 0.165, 0.1864, 0.0539], ["Tl", "4e", 0.2677, 0.5572, 0.8992], ["As", "4e", 0.2244, 0.6648, 0.1941], ["As", "4e", 0.4635, 0.0886, 0.8632], ["S", "4e", 0.1874, 0.5577, 0.6497], ["S", "4e", 0.2679, 0.0388, 0.681], ["S", "4e", 0.2788, 0.6851, 0.3754], ["S", "4e", 0.421, 0.2109, 0.3319]], "relaxed_in": "r²SCAN+rVV10", "starting_structure": "a measured one from the Crystallography Open Database"}, "values": {"band_gap_by_G₀W₀_from_r²SCAN_in_eV": 2.51, "least_direct_gap_by_G₀W₀_from_r²SCAN_in_eV": 2.69, "excess_of_the_least_direct_gap_over_the_band_gap_by_G₀W₀_from_r²SCAN_in_eV": 0.18}, "notes_on_the_results": {"notes": ["Band gap by G₀W₀: 2.51 eV, indirect, from a point near k = (0.42, 0.04, −0.42) to Γ. The least direct gap is 2.69 eV, at the zone-boundary point k = (0.5, 0, 0). Here k is in the reciprocal axes of the conventional cell.", "In r²SCAN without rVV10, G₀W₀'s two edge states lie 1.78 eV apart. With bare exact exchange in place of r²SCAN's exchange and correlation they would lie 7.1 eV apart, so screening takes back 4.6 eV. The quasiparticles' weights Z are 0.76 at the top and 0.79 at the bottom.", "Convergence: 8 k-points, with the screening and the empty bands cut off at 100 eV, give an unconverged 2.36 eV. Extrapolating the mesh, from 4 and 8 points, changes that by +0.02 eV. Extrapolating the basis, by runs with harder PAW files and cutoffs of up to 260 eV on a coarser mesh, and by a remainder that is fitted to higher cutoffs in small cells, changes it by +0.13 eV. An edge lies between the mesh's points, where the correction is interpolated. The numerical error is about ±0.06 eV, mostly from the basis.", "Spin–orbit coupling narrows r²SCAN's gap by 0.08 eV, and with its effect on each edge G₀W₀ would give about 2.43 eV."], "on_the_method": {"caveats": ["An edge lies between the mesh's points, where the correction is interpolated. The numerical error is about ±0.06 eV, mostly from the basis."], "uncertainty_of_the_calculation": {"band gap": "0.06 eV"}}}, "run_times": {"this_calculation": ["G₀W₀@r²SCAN quasiparticle energies with their ground state, 3 runs (32 atoms): from 25 s (2 k-points, 2,031 bands, 100 eV screening cutoff) to 60 s (2 k-points, 2,206 bands, 105 eV screening cutoff) on 16 vCPUs, summing to 2.4 min.", "G₀W₀@r²SCAN quasiparticle energies with their ground state, 3 runs (32 atoms): from 85 s (2 k-points, 4,159 bands, 165 eV screening cutoff) to 6.3 min (2 k-points, 8,038 bands, 260 eV screening cutoff) on 60 vCPUs (AMD EPYC), summing to 9.2 min.", "r²SCAN+rVV10 single point with band energies, 2 runs (32 atoms, 12 k-points, bands at 2 k-points): 8 to 10 s each on 16 vCPUs (AMD EPYC).", "r²SCAN single point (32 atoms, 12 k-points): 28 s on 4 vCPUs (Intel Xeon).", "r²SCAN single point (32 atoms, 54 k-points): 21 s on 16 vCPUs (Intel Xeon).", "r²SCAN single point with band energies, 3 runs (32 atoms, 12 k-points): from 12 s (bands at 17 k-points) to 46 s (bands at 63 k-points) on 16 vCPUs, summing to 84 s.", "r²SCAN single point with band energies (32 atoms, 12 k-points, bands at 2 k-points): 29 s on 4 vCPUs (Intel Xeon).", "r²SCAN+SOC single point with band energies (32 atoms, 12 k-points, with a search for the band edges over many further k-points): 65 s on 16 vCPUs (Intel Xeon).", "Together these used 11 vCPU-hours."]}}